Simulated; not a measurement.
{"title": "A matched pair for the selective deposition of HfO₂: HfCpCl₃, with no inhibitor, on oxidised Co and on SiO₂", "precursor": "HfCpCl₃ [trichloro(cyclopentadienyl)hafnium]", "series": ["Selective deposition: HfCpCl₃ [trichloro(cyclopentadienyl)hafnium], with no inhibitor, on two surfaces. The first is each member in turn, and the second is amorphous SiO₂ with 4.1 OH per nm²", "Selective deposition: each precursor, with no inhibitor, on two surfaces. The first is wurtzite CoO(0001) with 5.7 bridging OH per nm² (a model of cobalt's native oxide), and the second is amorphous SiO₂ with 4.1 OH per nm²"], "method": "Plane-wave PAW DFT, on periodic slabs. Learned potentials quenched any glass and proposed the poses and paths, and r²SCAN+rVV10 refined the lowest, so it gives the structures, bond lengths and charges. The other functionals' energies are single points on those structures, with hybrids only where the slab has a gap. A lower pose or path may exist, and only a few sorts of first reaction were searched.", "known_errors": "Such calculations failed our test of whether they predict a measured selectivity. A kinetic rule, which we fixed beforehand, turned their energies into a call of growth on one surface, on the other, or with no selectivity. It was right for 22 of 50 published cases (44%), where always saying “no selectivity” is right for 25. Of the 25 selective cases it got 6 and had 3 backwards, and it called 9 of the other 25 selective. Where all the functionals agreed it was right for 19 of 38. On 24 further cases it got 11, as does that same guess. This tests the slabs, the energies and that rule together, and says nothing of any one energy's accuracy. The simpler comparisons of rates that are given here weren't tested themselves, and neither they nor the methods' agreement should be read as a forecast of whether or where a film grows. Each surface is one small, ideal patch, which is taken to stay as it is. A rate is that of the most reactive site that was found, however scarce, so a face with few such sites can seem as reactive as one with many. Steps, grain boundaries, dirt, later reactions, the precursor's decomposition in the gas and the growth of nuclei are left out, so a ratio of first steps' rates isn't a film's selectivity. This method's transition states missed our check against measurements: r²SCAN+rVV10 put 18 of 19, mostly of small molecules on silicon and metals, lower against the gas than experiments do, and was off by 0.38 eV on average (76% of their mean size, or 3.7 decades in a rate at 250 °C), and rev-vdW-DF2 by 0.30 eV (59%). A second check judged r²SCAN+rVV10's mean errors by pass marks that we fixed beforehand. Its measurements are mostly of small molecules, and its desorptions mostly of weakly bound ones, near 200 K. The 55 free-energy barriers to desorption from metals were 22% off, mostly too high, which passes, but is no better than guessing one value for all (rev-vdW-DF2 was 30% off, mostly too low, and misses). Without Au and Ag r²SCAN+rVV10's error is 32%, which would miss. The 31 on bare oxides and graphite were 18% off, which passes (rev-vdW-DF2 was 29% off, and misses). The 20 prefactors of desorption were 1.5 decades off, mostly too high, which only just passes, but is no better than guessing one value for all. The 16 free-energy barriers to a first reaction on metals were 26% off, mostly too low, which misses (rev-vdW-DF2 was 26% off, mostly too low, and misses). The 14 free-energy barriers to a layer's decomposition on metals were 51% off, mostly too high, which misses, and is no better than guessing one value for all (rev-vdW-DF2 was 50% off, and misses). The worst was four times too high, in a perfect layer that left its fragments no free site, and 3 more layers gave no value. The 10 chances that a precursor reacts at a collision were 4.2 decades off, too high in 8, which misses, and is no better than guessing one value for all (rev-vdW-DF2 was 4.0 decades off, too high in 8, and misses). About half of those references are our estimates from the dose that saturates a face, whereas the calculation is for its best site. The 12 chances that H₂ or CH₄ reacts at a collision with a metal were 1.6 decades off, too high in 12, which passes (rev-vdW-DF2 was 1.0 decades off, too high in 10, and passes). The 43 full layers' densities were 27% off, which misses. On metals the outcome was right for 42 of 43 molecules that react on heating, and 18 of 27 that leave whole, which misses. Another 5 of its slowest cases hadn't ended. No rate was checked for a precursor of Mo, Ru or Hf, on a native oxide, or for any precursor on a layer. On the cobalt oxide, rev-vdW-DF2 and optB88-vdW nearly close the slab's gap (to 0.1 and 0.2 eV, against 0.9 in r²SCAN+rVV10 and 2.6 in HSE06-D3(BJ)), so their values there deserve less trust. For two layers' loss by heat they put the products 0.4 to 1.1 eV (18 to 36%) below r²SCAN+rVV10's, where HSE06-D3(BJ) put them 0.3 eV above. The SiO₂ slab isn't in its lowest form. The values here count from the slab as it was prepared, unless they say otherwise.", "definitions": "Energies are electronic ones, in eV, with no zero-point term. A binding energy, a top and a reaction energy count from the surface and the molecule apart, and are negative where they lie lower. A reaction's top is its highest saddle, or what stands in for one, and its products may lie higher still. Its barrier is that top above the whole molecule's bound state, as it's given. No barrier was searched between that state and the gas or a path's start, so the desorption barrier is taken as the binding's size. A reaction's values are those of the site where its path was followed, and its product may lie lower at another. A table of the fastest reaction's rates takes each method's own fastest at each temperature. A star marks what is bound to the surface, and ·H a molecule or ligand that has taken up a hydrogen.", "rates": {"about": "Rates are by transition-state theory, from each named method's energies on r²SCAN+rVV10's structures, with a value for each temperature. The spread is the range of the methods' logarithms. rev-vdW-DF2 and optB88-vdW are close kin, so their agreement shows little. Gases are ideal, with their translation, rigid rotation, symmetry number and spin. Calculated vibrations are r²SCAN+rVV10's harmonic ones, of the whole molecule and of the surface's light atoms that it engages. A small imaginary one counts as real, and any under 50 cm⁻¹ is raised to that. Estimated vibrations come from a rule of ours, which turns a gas's rigid motions into soft vibrations and is fitted to calculated ones, so their prefactors are only typical ones. On 919 calculated states, most of them outside that fit, it misses the free energy's thermal part by 12% on average (about 13-fold in a rate at 280 °C), and by far more with bulky ligands, so it's shifted to match a like calculated state where there is one. Every site is taken to cover 0.2 nm², to match the calculated one, to ignore its neighbours and to trap each molecule that strikes it while it's empty. Desorption follows from that by detailed balance. “At once” marks a constant over kT/h, about 10¹³ s⁻¹, where this theory fails and no spread is given. A reaction's rate is how fast an unreacted site is converted for good, if that were its only reaction. A product can fall back until its by-product leaves, or until a further step uses it up, which is assumed to take a second. Only the time that a site spends unreacted is counted, unless a reaction's note says otherwise, so a rate can exceed that step's. The rate includes the wait for a molecule, so it can't exceed the collisions, and methods that all reach that limit may still differ on the barrier. Tunnelling, other conformers and a weakly bound molecule's free gliding are left out, so the spread isn't the whole error. These are single steps on an ideal face, and not rates of growth.", "celsius": [150, 250, 350], "pressures_Pa": {"precursor": 10}}, "surfaces": {"oxidised Co": {"is": "wurtzite CoO(0001) with 5.7 bridging OH per nm² (a model of cobalt's native oxide)", "note": "A real native oxide is disordered, has the metal beneath it, and is closer to Co(OH)₂ and rock-salt CoO, whose Co has six bonds. Wurtzite stands in for those because a rock-salt slab had several orbital states within about 0.1 eV, between which repeated runs differed. No Hubbard U is applied to Co.", "slab's_band_edges_from_the_vacuum_eV": {"r²SCAN+rVV10": {"highest_filled": -4.19, "lowest_empty": -3.25}, "HSE06-D3(BJ)": {"highest_filled": -5.26, "lowest_empty": -2.65}}}, "SiO₂": {"is": "amorphous SiO₂ with 4.1 OH per nm²", "note": "This is one patch of 1.5 nm² of one glass, whose sites differ from each other and from other patches'. It has strained small rings, and hollows about 5 Å deep.", "slab's_band_edges_from_the_vacuum_eV": {"r²SCAN+rVV10": {"highest_filled": -8.15, "lowest_empty": -1.93}, "HSE06-D3(BJ)": {"highest_filled": -9.09, "lowest_empty": -1.75}}}}, "precursor_on_the_clean_surfaces": {"oxidised Co": {"cell": "1.40 nm², 120 atoms before the gas, 1×1 k-points and 540 eV", "doubts": ["Some of these results are doubtful; see the notes after them."], "whole_molecule": {"held_by": "2 bonds between its Hf and the face's O, 2 bonds between its Cl and the face's Co and 1 hydrogen bond between its Cl and the face's H", "shortest_distances_Å": {"its Hf to the face's O": 2.08, "its Cl to the face's Co": 2.41, "its Cl to the face's H": 2.21}, "its_most_stretched_bond": "Hf–Cl, by 14%", "bader_charge_of_the_bound_molecule_e": -0.14, "binding_energy_eV": {"r²SCAN+rVV10": -2.68, "rev-vdW-DF2": -2.2, "optB88-vdW": -2.47, "HSE06-D3(BJ)": -2.79, "spread": "0.59 eV (22%)"}, "vibrations": "calculated", "desorption": {"log10_prefactor_per_second_at_250_C": 18.5, "log10_rate_constant_per_second": {"r²SCAN+rVV10": [-12.1, -6.3, -2.3], "rev-vdW-DF2": [-6.4, -1.6, 1.6], "optB88-vdW": [-9.6, -4.2, -0.6], "HSE06-D3(BJ)": [-13.5, -7.3, -3.2], "spread": [7.1, 5.7, 4.8]}}}, "fastest_reaction_by_r²SCAN+rVV10_at_250_C": {"equation": "HfCpCl₃ → Hf(C₅H₅)Cl₂* + Cl*", "doubts": ["Some of these results are doubtful; see the notes after them."], "sort": "scission of its Hf–Cl bond", "lengths_at_its_top_Å": {"Hf–Cl, parting": 3.54, "Hf–O, forming": 2.09, "Cl–Co, forming": 2.33}, "bader_charge_of_the_gas's_atoms_at_its_end_e": -0.12, "barrier_eV": {"r²SCAN+rVV10": 0.29, "rev-vdW-DF2": 0.3, "optB88-vdW": 0.3, "HSE06-D3(BJ)": 0.24, "spread": "0.06 eV (21%)"}, "top_eV": {"r²SCAN+rVV10": -2.39, "rev-vdW-DF2": -1.89, "optB88-vdW": -2.16, "HSE06-D3(BJ)": -2.55, "spread": "0.66 eV (28%)"}, "reaction_energy_eV": {"r²SCAN+rVV10": -3.44, "rev-vdW-DF2": -2.96, "optB88-vdW": -3.22, "HSE06-D3(BJ)": -3.55, "spread": "0.59 eV (17%)"}, "vibrations": "calculated", "log10_prefactor_per_second_at_250_C": 12.6, "notes_on_the_results": {"doubts": ["Another proposed path, which might be lower, came to nothing in DFT.", "Its saddle is very loose, or another motion's.", "Its reaction energy is that of a lower form of the product, to which no way was calculated."]}}, "log10_rate_of_the_fastest_reaction_per_site_per_second": {"r²SCAN+rVV10": [4.1, 4.1, 4.0], "rev-vdW-DF2": [4.1, 4.1, 4.1], "optB88-vdW": [4.1, 4.1, 4.1], "HSE06-D3(BJ)": [4.1, 4.1, 4.1], "spread": [0.0, 0.0, 0.1]}, "other_reactions": [{"equation": "O–H* + HfCpCl₃ → O–Hf(C₅H₅)Cl₂* + HCl (one of its paths)", "doubts": ["Some of these results are doubtful; see the notes after them."], "r²SCAN+rVV10": {"top_eV": -1.76, "reaction_energy_with_the_by_product_in_the_gas_eV": -1.26, "the_same_with_the_product_settled_to_a_lower_form_which_the_rates_do_not_use_eV": -1.4}, "notes_on_the_results": {"doubts": ["Its path passes through a minimum at -3.40 eV in r²SCAN+rVV10, and its rate includes the wait there, with another state's vibrations standing in for that minimum's."]}}, {"equation": "O–H* + HfCpCl₃ → O–Hf(C₅H₅)Cl₂* + HCl (one of its paths)", "no_result": "DFT followed it, but its top, its product or its rate was unsound, so its values are left out. As calculated it wasn't clearly faster than those that are given, though it might be."}], "notes_on_the_results": {"doubts": ["The face has rearranged under the bound molecule, in that 2 of its Co–O bonds parted. The binding includes that, and no barrier to it was searched for."]}}, "SiO₂": {"cell": "1.45 nm², 101 atoms before the gas, 1×1 k-points and 540 eV", "whole_molecule": {"held_by": "2 bonds between its Hf and the face's O and 3 hydrogen bonds between its Cl and the face's H", "shortest_distances_Å": {"its Hf to the face's O": 2.35, "its Cl to the face's H": 2.23}, "its_most_stretched_bond": "Hf–Cl, by 6%", "bader_charge_of_the_bound_molecule_e": -0.01, "binding_energy_eV": {"r²SCAN+rVV10": -1.14, "rev-vdW-DF2": -0.85, "optB88-vdW": -1.12, "HSE06-D3(BJ)": -1.18, "ωB97M-V": -1.29, "spread": "0.44 eV (39%)"}, "vibrations": "calculated", "desorption": {"log10_prefactor_per_second_at_250_C": 19.0, "log10_rate_constant_per_second": {"r²SCAN+rVV10": [6.9, 9.2, 10.8], "rev-vdW-DF2": [10.3, 12.0, "at once"], "optB88-vdW": [7.1, 9.4, 10.9], "HSE06-D3(BJ)": [6.4, 8.8, 10.5], "ωB97M-V": [5.1, 7.8, 9.6], "spread": [5.2, 4.2, null]}}}, "fastest_reaction_by_r²SCAN+rVV10_at_250_C": {"equation": "O–H* + HfCpCl₃ → O–Hf(C₅H₅)Cl₂* + HCl", "doubts": ["Some of these results are doubtful; see the notes after them."], "sort": "exchange of its Cl with the face's O–H", "lengths_at_its_top_Å": {"O–H, parting": 1.41, "H–Cl, forming": 1.41, "Hf–O, forming": 2.04}, "barrier_eV": {"r²SCAN+rVV10": 0.72, "rev-vdW-DF2": 0.53, "optB88-vdW": 0.58, "HSE06-D3(BJ)": 0.67, "ωB97M-V": 0.94, "spread": "0.41 eV (57%)"}, "top_eV": {"r²SCAN+rVV10": -0.41, "rev-vdW-DF2": -0.32, "optB88-vdW": -0.54, "HSE06-D3(BJ)": -0.5, "ωB97M-V": -0.35, "spread": "0.22 eV (54%)"}, "reaction_energy_with_the_by_product_in_the_gas_eV": {"r²SCAN+rVV10": -0.43, "rev-vdW-DF2": -0.41, "optB88-vdW": -0.58, "HSE06-D3(BJ)": -0.58, "ωB97M-V": -0.48, "spread": "0.17 eV (40%)"}, "desorption_barrier_of_the_by_product_eV": {"r²SCAN+rVV10": 0.35, "rev-vdW-DF2": 0.31, "optB88-vdW": 0.39, "HSE06-D3(BJ)": 0.37, "ωB97M-V": 0.34, "spread": "0.08 eV (23%)"}, "vibrations": "calculated", "log10_prefactor_per_second_at_250_C": 12.6, "notes_on_the_results": {"doubts": ["Another proposed path, which might be lower, came to nothing in DFT.", "A path with a saddle 0.38 eV lower was passed over, for its poorer product or its other stages."]}}, "log10_rate_of_the_fastest_reaction_per_site_per_second": {"r²SCAN+rVV10": [2.9, 1.9, 1.2], "rev-vdW-DF2": [1.9, 1.0, 0.5], "optB88-vdW": [4.0, 3.1, 2.3], "HSE06-D3(BJ)": [3.8, 2.7, 1.9], "ωB97M-V": [2.1, 1.3, 0.7], "spread": [2.1, 2.1, 1.8]}, "other_reactions": [{"equation": "O–H* + HfCpCl₃ → O–HfCl₃* + CpH", "r²SCAN+rVV10": {"top_eV": -0.02, "reaction_energy_with_the_by_product_in_the_gas_eV": -0.46}, "notes_on_the_results": {"doubts": ["A neighbouring proton served, and at the path's end its group hasn't got the reacting group's own in return."]}}]}}, "comparison": {"about": "These are calculated steps on ideal slabs, and no forecast of whether or where a film grows, even where the methods agree. A rule that we built on such steps called 22 of 50 published cases of selective deposition rightly (44%), where always saying “no selectivity” gets 25. What follows comes from the same states as the rates above. The precursor's uptake is how often an empty site gains it for at least a second. Where the bound molecule stays that long, every collision is assumed to count, less any that a calculated saddle before that state turns back. Otherwise it's the collisions times the chance of its likeliest reaction that leaves its central atom there. It has a range where a product can fall back or carry that atom off, or where the whole molecule, if it ignored its neighbours, would fill most sites but leaves within a second, as the further step that uses that state up takes a second or no time. Where r²SCAN+rVV10 has a by-product leave within that second, its calculated exit is the further step, and gives no range.", "log10_of_the_precursor's_uptake_on_oxidised Co_over_that_on_SiO₂": {"r²SCAN+rVV10": [1.2, 2.2, 2.8], "rev-vdW-DF2": [2.3, 3.1, 3.6], "optB88-vdW": [0.2, 1.0, 1.8], "HSE06-D3(BJ)": [0.4, 1.3, 2.1], "spread": [2.1, 2.1, 1.8]}, "at_250_C": "By r²SCAN+rVV10, on oxidised Co the precursor binds by 2.7 eV and stays, and is assumed to be taken up at every collision, which is an upper limit, as any barrier on its way in is left out. On oxidised Co the face has to rearrange to reach its bound state. On SiO₂ the precursor is taken up by reacting (O–H* + HfCpCl₃ → O–Hf(C₅H₅)Cl₂* + HCl), at about 10^2 s⁻¹. On SiO₂ that reaction may have an easier way than the one that is given, so the rate may be too low. Its calculated uptake is at least tenfold faster on oxidised Co by all 4 methods. It's over 1 s⁻¹ on both by all 4 methods."}, "run_times": {"about": "Measured hours of all the calculations that this pair draws on, most of which other records share. A card is a GPU.", "programs": ["dft", "dft", "PET-MAD-S 1.6.0", "PET-OMat-S 1.0.0", "simple-dftd3 1.7"], "r²SCAN+rVV10": {"core_hours": 1610.13, "card_hours": 0.19}, "rev-vdW-DF2": {"core_hours": 39.37}, "optB88-vdW": {"core_hours": 45.81}, "HSE06-D3(BJ)": {"core_hours": 311.02, "card_hours": 0.02}, "ωB97M-V": {"core_hours": 29.15, "card_hours": 0.02}, "searches, and other runs": {"core_hours": 186.24, "card_hours": 0.18}}}